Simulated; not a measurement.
{"formula": "CsLiSeO3·2H2O", "space_group": "Cm", "property": "spin–orbit splittings at the band edges", "method": {"name": "r²SCAN with spin–orbit coupling", "program": "dft", "known_error": "In our tests on 11 semiconductors with no atom heavier than tellurium, r²SCAN's split-off energies were typically 5% under the measured ones (in Carrier and Wei, arXiv:cond-mat/0403409), while its gaps are usually too narrow, and its spin splittings have had only one test against measurement (Sakano et al., arXiv:1205.3005)."}, "notes": ["The bands, and so the gap, were made self-consistent with spin–orbit coupling, with no atom moved.", "Coordinates of k are in the reciprocal axes of the conventional cell.", "The remaining notes are on the crystal's structure and ground state.", "The gap in r²SCAN is typically 20 to 30% too narrow, by our tests."], "values": {"r²SCAN_gap_without_the_coupling_eV": 4.96, "r²SCAN_gap_with_the_coupling_eV": 4.96, "valence_top_at": "zone-boundary point k = (1, 0, −0.5)", "conduction_bottom_at": "near k = (0.51, 0.49, 0)", "valence_spin_splitting_meV": 0, "valence_spin_splitting_coefficient_α_eV_Å": "under 0.05", "conduction_spin_splitting_meV": 1, "conduction_spin_splitting_coefficient_α_eV_Å": 0.09}, "structure": {"cell": {"a": 12.145, "b": 5.839, "c": 4.677, "beta": 105.83}, "sites": [["Cs", "2a", 0, 0, 0], ["Li", "2a", 0.3129, 0, 0.3549], ["H", "2a", 0.5222, 0, 0.4288], ["H", "2a", 0.5226, 0, 0.7709], ["H", "4b", 0.2277, 0.1296, 0.7684], ["Se", "2a", 0.7316, 0, 0.2779], ["O", "2a", 0.2118, 0, 0.6275], ["O", "2a", 0.4729, 0, 0.5653], ["O", "2a", 0.5867, 0, 0.1444], ["O", "4b", 0.2726, 0.2722, 0.1065]], "relaxed_in": "r²SCAN", "starting_structure": "a calculated one from the Open Quantum Materials Database"}, "ground_state": {"method": "r²SCAN", "program": "dft", "energy_above_hull_meV_per_atom": 0, "magnetic_order": "none"}, "notes_on_the_results": {"notes": ["Without the coupling, neither edge is a threefold level that lies clear of the other bands, so no split-off energy is given.", "Spins at the valence edge: the band's two branches lie within 1 meV of each other. Near the zone-boundary point k = (1, 0, −0.5) they have no splitting that is linear in k, or one with a coefficient under 0.05 eV Å. The fit gives about 0.013, which is too small to be resolved here.", "Spins at the conduction edge: the band's two branches lie 1.4 meV apart. The edge lies 0.013 Å⁻¹ from the zone-boundary point k = (0.5, 0.5, 0), where time reversal makes them meet, and under 1 meV lower than the band there. Near that point they part by 2αk, with a linear coefficient α of 0.09 eV Å roughly along [1 3 0], under 0.05 roughly along [0 1 3], and next to nothing at right angles to both. The spins mix Rashba's pattern with a radial one. Their component along any one axis makes up at most 82% of their squared length, with each direction of k weighted by its splitting squared. The points that are equivalent to it, or nearly, have other axes, and over them all the share is 74%. Rashba's pattern makes up 47% of the spins' squared length, with the same weights."]}, "run_times": {"this_property": ["r²SCAN+SOC single point with band energies (12 atoms, 60 k-points, with a search for the band edges over many further k-points): 23 s on 16 vCPUs (AMD EPYC)."]}}